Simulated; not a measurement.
{"formula": "TcF6", "space_group": "Pnma", "property": "refractive index and optical absorption", "method": {"name": "r²SCAN+rVV10 by independent particles, moved to HSE06's gap, without excitons, local fields, phonons or spin–orbit coupling", "program": "dft", "known_error": "We have no test on magnets, and in our tests on 54 other crystals with direct gaps over 1.2 eV, it missed the refractive index measured below the gap by 3% on average."}, "notes": ["The onsets share the error of HSE06's gap. In our one test on a magnet of a 4d or 5d metal HSE06's gap was about 2 eV wider than the measured one, and in 44 magnetic insulators of 3d metals it missed by 0.7 eV on average.", "Coordinates of k are in the reciprocal axes of the conventional cell.", "The remaining notes are on the crystal's structure and ground state.", "Without a U, the gap in r²SCAN+rVV10 of a compound with moments on an open d shell can be several times too narrow.", "r²SCAN+rVV10 can choose the wrong magnetic order, or give one to a crystal that really has none."], "caution": "Some of these results are doubtful; see the notes after them.", "structure": {"cell": {"a": 9.094, "b": 8.395, "c": 4.807}, "sites": [["Tc", "4c", 0.1273, 0.25, 0.0829], ["F", "4c", 0.007, 0.25, 0.7759], ["F", "4c", 0.2478, 0.25, 0.3902], ["F", "8d", 0.015, 0.0945, 0.2391], ["F", "8d", 0.2399, 0.0945, 0.9286]], "relaxed_in": "r²SCAN+rVV10", "starting_structure": "a calculated one from the Materials Cloud three-dimensional crystals database, as copied in the data set Massive Atomic Diversity"}, "values": {"refractive_index_at_long_wavelengths": 1.9, "electronic_permittivity": 3.62, "refractive_index_at_589_nm": 1.73, "refractive_index_at_589_nm_by_polarisation": {"along a": 1.89, "along b": 1.74, "along c": 1.65}, "birefringence_at_long_wavelengths": 0.103, "birefringence_at_589_nm": 0.244, "abbe_number": null, "onset_of_direct_absorption_at_1_per_μm_eV": 1.83, "onset_above_band_gap_eV": 0.05, "onset_of_direct_absorption_at_10_per_μm_eV": 1.95, "direct_absorption_at_589_nm_per_μm": 26, "efficiency_of_an_ideal_solar_cell_0.5_μm_thick_by_direct_absorption_percent": 14.3}, "ground_state": {"method": "r²SCAN+rVV10", "program": "dft", "energy_above_hull_meV_per_atom": 0, "magnetic_order": "ferromagnetic", "kind_of_order_is_decided_in_this_method": false}, "notes_on_the_results": {"notes": ["Every transition is moved up by 1.59 eV, which makes the least direct gap 1.79 eV, as in HSE06. That is also its band gap, to within 0.02 eV.", "The transition across r²SCAN+rVV10's least direct gap, at the zone-boundary point k = (0, 0.5, 0.5), is forbidden or nearly so: its Kane energy 2|p|²/m is under 0.01 eV. No transition at that point up to 3.0 eV higher has a mean Kane energy of 1 eV.", "The polarisations' onsets lie close together: their spread, from where one reaches 1 per μm to where all do, is 0.08 eV.", "Up to 9 eV, the mean ε₂, smoothed by 0.1 eV, has peaks of 3.1 at 2.1 eV and 7.8 at 5.7 eV.", "Light of 589 nm lies above the direct gap, so the index there is the real part of a complex one, which we haven't tested and which can change fast with the wavelength. The mean index doesn't rise from 656 nm to 486, where it is 2.49 and 1.71, so it has no Abbe number.", "Sunlight (AM1.5G) offers 20.2 mA/cm² above the band gap of 1.78 eV, of which a film 500 nm thick on a mirror, with no reflection at its front, absorbs 10.6. With only the radiative loss of a perfect absorber with that gap, a film's efficiency would be 14.3%. That is as uncertain as the absorption near the edge.", "The shift exceeds the gap that it corrects, so the strength of the absorption near the edge is uncertain. Where that absorption is strong, the index is uncertain too, even at long wavelengths. In a magnet one shift for all transitions is crude, and those within an ion's own shell, which colour many such crystals, are missing.", "The remaining notes are on the crystal's structure and ground state.", "The magnetic order is undecided, since the lowest states are too close to rank with confidence.", "The gap depends on the order: in r²SCAN+rVV10 and on the same k-points, another state, with opposed spins and no net moment, has a gap that is 0.05 eV wider."]}, "run_times": {"this_property": ["HSE06 single point with band energies (28 atoms, 45 k-points, bands at 7 k-points, spin-polarised): 57 s on 16 vCPUs (AMD EPYC).", "r²SCAN+rVV10 single point with independent-particle optics (28 atoms, 120 k-points, 60-point k-mesh for the optics, 217 bands, k·p interpolation between the k-points, spin-polarised): 33 s on 16 vCPUs (AMD EPYC).", "r²SCAN+rVV10 single point with independent-particle optics (28 atoms, 120 k-points, 1 k-point for the optics, 53 empty bands, spin-polarised): 1.7 min on 16 vCPUs (Intel Xeon).", "Together these used 51 vCPU-minutes."]}}